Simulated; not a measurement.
{"title": "Diffusion of Mn through Ni₂Al₃, by Ni vacancies", "series": ["Guests in Ni₂Al₃, on the Ni site", "Mn in intermetallic compounds, on a host atom's site"], "method": "Plane-wave PAW DFT in our DFT code, in a neutral periodic cell of the ideal crystal, of fixed size, at 0 K, with no zero-point energy or spin–orbit coupling. The learned potential PET-MAD-S 1.6 proposed starting structures, and gives none of the values. r²SCAN relaxed them with quicker settings: a 2×2×2 k-mesh, a smearing of 0.2 eV, coarser grids, larger cores for a host's late metals, and plane waves that fade out around 390 eV. r²SCAN's energies are single points at those structures, on a 6×6×6 mesh (interpolated from a coarser one) with that cutoff at 510 eV and a search for lower electronic and magnetic states, and are extrapolated from a smearing of 0.1 eV to none. PBEsol, RPBE and optB86b-vdW gave single points on the coarse mesh, with spin only where r²SCAN has moments and with those structures stretched to each one's own lattice, and take r²SCAN's correction for the mesh.", "search": "The potential found 27 forms and tried 78 paths between them. r²SCAN then made 16 relaxations, screened the saddles that could matter by single points, and made 10 climbing-image elastic bands, from bent starts. No saddle's vibrations were calculated. The search allows one vacancy, within 5.8 Å of the guest, and at most one host atom on a wrong site, so it leaves out clusters of vacancies. This is diffusion through the perfect lattice, while in a real film grain boundaries are often much faster.", "definitions": "The migration barrier is the highest saddle of the lowest path found on which the guest can travel without end, over the defect's lowest form. The pair has to travel as a whole, so the vacancy must also get round the guest, or leave it and come back. A binding energy is positive where the two attract. The activation energies are the highest saddle over the lone guest on its site, with and without the cost of making the vacancy, and hold at low temperature while few guests are paired. But where a vacancy costs less than the binding energy, most guests on these sites are paired in equilibrium, so the one with equilibrium vacancies counts from the pair, and equals the migration barrier. Clusters aren't allowed for. A guest that prefers another sort of site has to pay that difference too. A removed host atom goes to a reservoir at either of two limits. Each is where the host meets that pure element (face-centred cubic Ni; face-centred cubic Al) or, if that comes first, where the other element's vacancies cost nothing. Each method has its own limits, which are named as in r²SCAN. These are outer bounds, which ignore antisites, the host's other compounds and any that the guest would form. A relaxation volume is by how much the defect would swell the crystal at a fixed shape (which the bulk modulus also assumes), and directions are on the conventional cell's three axes.", "known_errors": "Against measurements, the main method's activation energies with equilibrium vacancies, taken at a pure element's chemical potential or midway between the two and not at these records' narrower limits, were 51% off on average (2.25 eV, and at worst 101% too high, for Mo in MoSi₂) for 10 cases in TiC, ZrC, NbC, NiAl, MoSi₂, TiSi₂, CoSi₂ and TiN, and 9 were too high. That misses our mark for the values. The other functionals erred alike. The cell's size and the search's limits explain a part. The rest, which wasn't tested, is probably that real samples are off stoichiometry, and diffuse by clusters of defects or along boundaries. So diffusion in a real film may be many decades faster. The barrier wasn't checked apart from the other terms. In tests, a final mesh 1.6 times as dense moved 9 barriers by 0.01 eV on average (0.4% of their size, and 0.03 eV at most), and 21 vacancies' formation energies by 0.03 eV on average (1.4% of their size, and 0.13 eV at most). Cells of twice the size moved 14 barriers by 0.09 eV on average (3.0% of their size, and 0.39 eV at most), and 12 vacancies' formation energies by 0.07 eV on average (2.3% of their size, and 0.29 eV at most). VASP in our DFT code's place moved 7 barriers by 0.01 eV on average (0.3% of their size, and 0.02 eV at most), and 4 vacancies' formation energies by 0.01 eV on average (0.3% of their size, and 0.02 eV at most). The search can miss a lower path or form. Of 53 routes that a test searched again, twice as hard and with other potentials, 4 ended with a saddle or a resting form over 0.1 eV lower, and 2 with one that much higher, by up to 23% of the barrier. Binding energies are less sure in proportion. The denser mesh moved 7 of them by 0.03 eV on average (9% of their size, and 0.06 eV at most), and the larger cells moved 10 by 0.04 eV (10%, and 0.14 eV at most).", "doubts": ["Some of these results are doubtful; see the notes after them."], "host": {"name": "Ni₂Al₃", "structure": "Ni₂Al₃ type", "space_group": "P-3m1 (164)", "r²SCAN lattice constants, Å": [4.005, 4.005, 4.869], "r²SCAN bulk modulus, GPa": 145, "supercell": "90 sites, at least 11.96 Å from their images", "formation energy, eV per atom": {"r²SCAN": -0.64, "PBEsol": -0.62, "RPBE": -0.6, "optB86b-vdW": -0.62}, "r²SCAN mean Bader charges, e": {"Ni": -2.75, "Al": 1.83}, "r²SCAN chemical potentials, in eV from the pure elements'": {"Ni-rich": {"Ni": 0.0, "Al": -1.06}, "Al-rich": {"Ni": -1.6, "Al": 0.0}}}, "values": {"migration barrier, eV": {"r²SCAN": 2.65, "PBEsol": 2.44, "RPBE": 2.27, "optB86b-vdW": 2.36}, "vacancy's formation energy, eV": {"against pure Ni": {"r²SCAN": 2.1, "PBEsol": 2.05, "RPBE": 1.93, "optB86b-vdW": 1.96}, "Ni-rich": {"r²SCAN": 2.1, "PBEsol": 2.05, "RPBE": 1.93, "optB86b-vdW": 1.96}, "Al-rich": {"r²SCAN": 0.5, "PBEsol": 0.5, "RPBE": 0.44, "optB86b-vdW": 0.42}}, "activation energy with equilibrium vacancies, eV": {"Ni-rich": {"r²SCAN": 4.6, "PBEsol": 4.35, "RPBE": 4.07, "optB86b-vdW": 4.18}, "Al-rich": {"r²SCAN": 3.01, "PBEsol": 2.8, "RPBE": 2.58, "optB86b-vdW": 2.64}}, "binding energy of the lowest pair, eV": {"r²SCAN": 0.14, "PBEsol": 0.13, "RPBE": 0.13, "optB86b-vdW": 0.13}, "activation energy at a fixed concentration of vacancies, eV": {"r²SCAN": 2.5, "PBEsol": 2.31, "RPBE": 2.14, "optB86b-vdW": 2.22}, "r²SCAN binding energy of a pair 5.77 Å apart, partly with the quicker settings, eV": 0.0, "the path's highest hop that moves the guest": {"in which": "the guest moves 2.93 Å", "its top over the lowest pair, eV": {"r²SCAN": 1.61, "PBEsol": 1.84, "RPBE": 1.59, "optB86b-vdW": 1.8}}, "directions": "That barrier is for travel within the (0 0 1) plane or any equivalent. A vacancy that goes further than 5.8 Å from the guest wasn't tried, and might open more directions at that barrier.", "migration barrier in all three dimensions (an upper bound), eV": {"r²SCAN": 2.82, "PBEsol": 2.69, "RPBE": 2.47, "optB86b-vdW": 2.57}, "agreement": "r²SCAN, PBEsol, RPBE and optB86b-vdW put the migration barrier from 2.27 to 2.65 eV, a spread of 14% of r²SCAN's value."}, "rates": {"about": "Each is log₁₀ of a rate in s⁻¹, as ν exp(−E/kT) with that functional's energy. ν is 5 THz, the frequency in a sine-shaped well of the limiting hop's r²SCAN height, length and mass. That leaves out the entropy and the number of equivalent hops, which can add two or more decades, and an error of 0.1 eV is 0.75 decades at 400 °C.", "one pair's passages over the highest saddle": {"100 °C": {"r²SCAN": -23.0, "PBEsol": -20.3, "RPBE": -17.9, "optB86b-vdW": -19.1}, "400 °C": {"r²SCAN": -7.1, "PBEsol": -5.6, "RPBE": -4.3, "optB86b-vdW": -4.9}, "800 °C": {"r²SCAN": 0.3, "PBEsol": 1.2, "RPBE": 2.1, "optB86b-vdW": 1.6}}}, "the lowest form, in r²SCAN": {"form": "The guest is on a site of Ni, 0.04 Å from its centre. Empty site: Ni (4.2 Å from the guest).", "guest's nearest atoms' distances, Å": {"Al": [2.48, 2.5, 2.5, 2.5, 2.52, 2.58, 2.62, 2.62], "Ni": [2.65, 2.68, 2.68]}, "guest's Bader charge, e": -1.39, "guest's Bader volume, Å³": 20.1, "guest's moment, μB": 3.12, "relaxation volume, Å³": 4.2, "atoms around the guest (x y z from it, Å)": "Al -0.03 0.02 -2.48; Al -0.07 0.04 2.50; Al -0.03 -2.37 -0.78; Al 2.04 1.21 -0.78; Al -2.08 1.20 -0.75; Al 2.03 -1.17 1.06; Al -2.09 -1.17 1.05; Al -0.03 2.40 1.05; Ni 1.96 -1.13 -1.39; Ni -2.00 -1.13 -1.38; Ni -0.03 2.30 -1.38"}, "the highest saddle, in r²SCAN": {"on a hop in which": "an atom of Ni moves 2.94 Å", "that atom's nearest atoms' distances, Å": {"Al": [2.25, 2.28, 2.3, 2.35], "Ni": [2.84, 2.85, 2.86, 2.86]}, "guest's nearest atoms' distances, Å": {"Al": [2.45, 2.49, 2.5, 2.5, 2.54, 2.54, 2.58, 2.62], "Ni": [2.64, 2.64, 2.67]}, "guest's moment, μB": 3.02, "relaxation volume, Å³": 7.5, "atoms around the guest (x y z from it, Å)": "Al 0.02 -0.01 -2.45; Al -2.09 1.14 -0.75; Al 2.09 1.18 -0.72; Al 0.03 -2.40 -0.73; Al -1.94 -1.23 1.09; Al 0.00 0.02 2.54; Al 0.05 2.34 1.09; Al 2.06 -1.18 1.09; Ni 0.02 2.27 -1.35; Ni -1.95 -1.17 -1.36; Ni 2.00 -1.15 -1.35"}, "path": {"about": "Energies here are r²SCAN's with the quicker settings, over form A, which is the lowest with the final ones. These hops can be repeated without end, and each round advances the guest by 2.0 Å along [0 1 0] on average.", "forms": {"A": {"energy, eV": 0.0, "form": "The guest is on a site of Ni, 0.04 Å from its centre. Empty site: Ni (4.2 Å from the guest)."}, "B": {"energy, eV": 0.13, "form": "The guest lies off the sites, 2.37 Å from the nearest. Empty sites: Ni (2.9 Å from the guest), Ni (2.9 Å from the guest)."}, "C": {"energy, eV": 0.71, "form": "The guest is on a site of Ni, 0.07 Å from its centre. Empty or shared sites: Ni (3.9 Å from the guest), Ni (4.1 Å from the guest). An atom of Ni (4.9 Å from the guest) lies off the sites, 2.44 Å from an atom of Al."}, "D": {"energy, eV": 0.04, "form": "The guest is on a site of Ni, 0.08 Å from its centre. Empty site: Ni (4.0 Å from the guest)."}, "E": {"energy, eV": 0.7, "form": "The guest is on a site of Ni, 0.11 Å from its centre. Empty or shared sites: Ni (3.9 Å from the guest), Ni (5.7 Å from the guest). An atom of Ni (2.8 Å from the guest) lies off the sites, 2.47 Å from an atom of Al."}, "F": {"energy, eV": 0.14, "form": "The guest is on a site of Ni, 0.06 Å from its centre. Empty site: Ni (5.8 Å from the guest)."}}, "hops": [{"from": "A", "to": "B", "in which": "the guest moves 2.93 Å", "top, eV": 1.59}, {"from": "B", "to": "A", "in which": "the guest moves 2.93 Å", "top, eV": 1.59}, {"from": "A", "to": "C", "in which": "an atom of Ni moves 2.9 Å", "top, eV": 2.55}, {"from": "C", "to": "D", "in which": "an atom of Ni moves 2.91 Å", "top, eV": 2.47}, {"from": "D", "to": "E", "in which": "an atom of Ni moves 2.94 Å", "top, eV": 2.64}, {"from": "E", "to": "F", "in which": "an atom of Ni moves 2.9 Å", "top, eV": 2.28}, {"from": "F", "to": "E", "in which": "an atom of Ni moves 2.9 Å", "top, eV": 2.28}, {"from": "E", "to": "D", "in which": "an atom of Ni moves 2.94 Å", "top, eV": 2.64}, {"from": "D", "to": "C", "in which": "an atom of Ni moves 2.91 Å", "top, eV": 2.47}, {"from": "C", "to": "A", "in which": "an atom of Ni moves 2.9 Å", "top, eV": 2.55}]}, "notes_on_the_results": {"doubts": ["With the highest saddle the whole cell distorts (its far half by 0.12 Å), so that energy may depend much on the cell's size."]}, "run_times": ["r²SCAN relaxation of the perfect supercell, in our DFT code (90 atoms): 26 s on 16 vCPUs (AMD EPYC).", "r²SCAN single points at the full cutoff, on the fine mesh with a search for lower electronic states, and on the coarse mesh, in our DFT code, 11 runs (89 to 90 atoms): 22 to 28 s each on one H100.", "single points in PBEsol, RPBE, optB86b-vdW, in our DFT code, 4 runs (89 to 90 atoms): 9 to 103 s each on one H100.", "relaxations of a reference crystal or molecule in each functional, in our DFT code, 8 runs (1 to 5 atoms): 6 to 34 s each on 8 vCPUs (AMD EPYC, Intel Xeon).", "a search for forms and paths with the learned potential PET-MAD-S 1.6, which only proposes structures (89 atoms): 993 s on 8 vCPUs (Intel Xeon).", "a stretch of the search for the lowest path, which is many r²SCAN relaxations and elastic bands, in our DFT code (89 atoms): 320 s on one H100.", "a search for single sites' forms with the learned potential PET-MAD-S 1.6, which only proposes structures, 2 runs (89 to 90 atoms): 49 to 301 s each on 4 vCPUs (AMD EPYC, Intel Xeon).", "r²SCAN relaxations of one site, in our DFT code, 2 runs (89 to 90 atoms): 50 to 157 s each on 8 vCPUs (AMD EPYC, AMD EPYC 9755)."]}